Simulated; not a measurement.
{"stack_from_the_bottom_up": "TaSi2(0001) | 4 atomic planes of Ru(0001) | TaSi2(0001)", "subject": "The electrical resistance and the adhesion of a thin crystalline layer between two conductors, as at the floor of a via in a chip's wiring.", "series": ["Conductors on both sides of 4 atomic planes of Ru(0001) (what changes is the conductor, and with it the match of the lattices)", "Liners between two crystals of TaSi2(0001) (what changes is the liner, which is one sheet, a film of about 1 nm, or a few such films)"], "method": {"structure": "Plane-wave PAW r²SCAN in our DFT code, at 0 K, with a smooth cutoff centred on 450 eV and no spin–orbit coupling. The slab has 42 atoms and 20 Å², with vacuum beyond it and a dipole correction. Its crystals share one plane lattice, at which each bulk was relaxed along the normal. Each lead's outer planes keep that bulk's spacing, and the upper ones move as one block. The rest was relaxed with 36 k-points in the plane and 0.2 eV of Gaussian smearing, without spin.", "search": "The learned potentials PET-MAD-XS and PET-MAD proposed forms, in 1,125 relaxations and short anneals. Those varied each crystal's translation and twin, and the number of each lead's atoms at its face (by whole formula units), which come from or go to its bulk. The first, independent searches ended 0.01 and 0.03 J/m² over PET-MAD's lowest, and others went on from their forms, so a lower one may well exist. r²SCAN relaxed 7 forms, 3 of them made from the lowest of the others by copying its upper interface to the film's lower face, by a half-turn, and the lowest that kept both leads' crystals whole is given. The faces, their terminations and orientation, and the repeat were chosen, and not searched. The interfaces were kept sharp, so mixing and reaction weren't tried.", "resistance": "Landauer transmission at zero bias between two semi-infinite perfect crystals, from plane-wave PAW DFT in our DFT code, in r²SCAN, PBEsol, LAK (the meta-GGA of Lebeda, Aschebrock and Kümmel) and PBEsol+SOC (with spin–orbit coupling), all on one structure. The junction's potential comes from a slab of 96 atoms, with about 15 Å or more of each crystal, k-points that span 38 Å or more, a Gaussian smearing of 0.1 eV and no search for lower electronic states. Each crystal's potential comes from a bulk run of its own. The plane waves fade out smoothly around 450 eV in r²SCAN, 360 eV in PBEsol, 570 eV in LAK and 360 eV in PBEsol+SOC. The conductance per area, G, is averaged over the electrons' energies at 300 K, with the atoms at rest, and is summed over 244 inequivalent k-points in r²SCAN, on a fixed mesh of 22×22. With G₁ and G₂ the perfect crystals' ballistic conductances, the specific resistance is 1/G − (1/G₁ + 1/G₂)/2, a formula that takes the arriving electrons' directions to be randomised. 1 fΩ m² is 10⁻¹⁵ Ω m².", "adhesion": "The work of adhesion parts two materials. A bare lead is left with a perfect, pure face, for which any atoms come from or go to its bulk, and a film stays on its other side. Each half keeps the stack's plane lattice, and was shaken and relaxed by r²SCAN, with no search for reconstructions. The energies are single points with 84 k-points and 0.15 eV of smearing, extrapolated to none, each with a search for lower electronic states, which tries other magnetic orders in r²SCAN only. PBEsol and RPBE use r²SCAN's structures, scaled evenly to their own mean volume of the two leads."}, "checks_and_errors": {"resistance": "This method missed its lab check. On sharp joins of 27 pairs of elemental metals, the main method differed from the resistances measured in cold, mostly sputtered multilayers by a factor of 1.8 on average, with 16 too high, and several off by over threefold. A magnet counted by a quarter of the sum of its two spins' resistances. Without the 4 pairs that mix most in those samples the mean factor was 1.6. Where two pairs' measurements differ by over 75%, it ordered them rightly 83% of the time. Through a layer of h-BN it was many orders of magnitude under the one measurement, whose transferred sheet may not have been in clean contact. We found no usable measurement for a conducting liner, a residue or a compound's join. As a second code, SIESTA with TBtrans repeated 88 of our smaller junctions in PBEsol, on the same structures and by the same formula. Of those, 53 had a liner or residue, and 81 were drawn at random. It gave no result on 2 more. It hadn't finished 2 more. Our DFT code's whole resistance differed from SIESTA's by a median 1.9%, and by at most 17%.", "adhesion": "Works of adhesion missed our lab check, on 12 similar pairs, nearly all with Cu. Clean cells at 0 K differed from the measurements, most of which were made hot, by 99% of their size on average (10 too high).", "our_tests_of_these_stacks": "In 12 stacks, longer leads with refined k-points moved the resistance by under 4%, but by 9% through graphene. In eight, denser k-points moved the work by under 1%. Relaxing 4 Å more of each lead moved the work by up to 3%, and the resistance by up to 4% in six joins and by 5, 9 and 21% through three crystalline films. In 11 such stacks drawn at random, a search of twice the effort from another seed found a form over 0.01 J/m² lower once, by 0.08 J/m². The match matters more: Mo(001) | TiN(001) | Mo(001) had about three times the resistance and twice the adhesion with Mo[100] along TiN[110], atom for atom, as with their cube axes aligned, at 8:9 cells. ", "limits": "The film has no vacancies or grain boundaries, and its atoms are at rest, so it lacks a real film's own resistivity, and its resistance needn't rise with its thickness. A real liner is often amorphous, off its formula or oxidised. A small repeat has no widely spaced misfit dislocations, and fixes the crystals' orientation and strain."}, "layers_in_r²SCAN": {"lower TaSi2": {"crystal": "C40", "surface_cells": 1, "principal_strains_in_the_plane_percent": [-0.6, -0.6], "strain_along_the_normal_percent": 0.3}, "Ru": {"crystal": "hcp", "surface_cells": 3, "principal_strains_in_the_plane_percent": [1.3, 1.3], "height_from_its_lowest_atom_to_its_highest_A": 6.84, "mean_and_largest_distance_of_an_atom_from_its_crystal's_site_A": [0.08, 0.25], "least_angle_between_its_closest_rows_and_those_of_the_crystal_below_deg": 0}, "upper TaSi2": {"crystal": "C40", "surface_cells": 1, "principal_strains_in_the_plane_percent": [-0.6, -0.6], "strain_along_the_normal_percent": 0.3, "least_angle_between_its_closest_rows_and_those_of_the_crystal_below_deg": 0}, "atoms_added_to_the_lower_and_the_upper_lead's_perfect_face": [0, 0]}, "resistance": {"by_method": {"r²SCAN": {"specific_resistance_fOhm_m2": 4.76, "conductance_per_fOhm_m2": 0.1291, "perfect_crystal's_ballistic_conductance_per_fOhm_m2": 0.334, "percent_of_channels_reflected": 61.4, "change_in_the_resistance_on_every_other_k_point_percent": -4.1}, "PBEsol": {"specific_resistance_fOhm_m2": 4.67, "conductance_per_fOhm_m2": 0.132, "perfect_crystal's_ballistic_conductance_per_fOhm_m2": 0.344, "percent_of_channels_reflected": 61.6, "change_in_the_resistance_on_every_other_k_point_percent": -3.9}, "LAK": {"specific_resistance_fOhm_m2": 4.91, "conductance_per_fOhm_m2": 0.1258, "perfect_crystal's_ballistic_conductance_per_fOhm_m2": 0.329, "percent_of_channels_reflected": 61.8, "change_in_the_resistance_on_every_other_k_point_percent": -0.8}, "PBEsol+SOC": {"specific_resistance_fOhm_m2": 4.83, "conductance_per_fOhm_m2": 0.1282, "perfect_crystal's_ballistic_conductance_per_fOhm_m2": 0.337, "percent_of_channels_reflected": 61.9, "change_in_the_resistance_on_every_other_k_point_percent": 0.0}}, "range_across_methods_as_percent_of_their_mean": 5.1, "what_it_adds_to_a_via_of_10_by_10_nm_in_r²SCAN_ohm": 47.6}, "adhesion": {"lower TaSi2 | Ru": {"work_of_adhesion_J_m2": {"r²SCAN": 5.16, "PBEsol": 5.4, "RPBE": 4.42}, "work_functions_of_the_parted_faces_in_r²SCAN_eV": {"lower half": 4.18, "upper half": 4.91}}, "Ru | upper TaSi2": {"work_of_adhesion_J_m2": {"r²SCAN": 5.15, "PBEsol": 5.39, "RPBE": 4.41}, "work_functions_of_the_parted_faces_in_r²SCAN_eV": {"lower half": 4.91, "upper half": 4.17}}}, "with_copper_for_comparison": {"Cu(111) | 4 atomic planes of Ru(0001) | Cu(111)": {"specific_resistance_fOhm_m2": {"r²SCAN": 1.09, "PBEsol": 1.11, "LAK": 1.06}, "work_of_adhesion_J_m2": {"r²SCAN": 3.29, "PBEsol": 3.53, "RPBE": 2.54}}}, "bonds_and_charges_in_r²SCAN": {"lower TaSi2 | Ru": {"spacing_of_the_two_first_layers_A": 2.11, "their_ranges_of_heights_A": [0.12, 0.31], "pairs_of_the_two_materials": {"Si-Ru": {"shortest_A": 2.36, "within_3.07_A": {"per_nm2": 20.5, "mean_A": 2.44}}, "Ta-Ru": {"shortest_A": 2.67, "within_3.48_A": {"per_nm2": 20.5, "mean_A": 2.88}}}, "atoms_at_the_interface": {"lower TaSi2": {"Ta": {"atoms": 1, "mean_bader_charge_e": 1.08}, "Si": {"atoms": 2, "mean_bader_charge_e": -0.05}}, "Ru": {"Ru": {"atoms": 3, "mean_bader_charge_e": -0.31}}}}, "Ru | upper TaSi2": {"spacing_of_the_two_first_layers_A": 2.11, "their_ranges_of_heights_A": [0.33, 0.13], "pairs_of_the_two_materials": {"Ru-Si": {"shortest_A": 2.35, "within_3.07_A": {"per_nm2": 20.5, "mean_A": 2.44}}, "Ru-Ta": {"shortest_A": 2.67, "within_3.48_A": {"per_nm2": 20.5, "mean_A": 2.88}}}, "atoms_at_the_interface": {"Ru": {"Ru": {"atoms": 3, "mean_bader_charge_e": -0.32}}, "upper TaSi2": {"Ta": {"atoms": 1, "mean_bader_charge_e": 1.07}, "Si": {"atoms": 2, "mean_bader_charge_e": -0.04}}}}, "the leads' deeper relaxed planes": {"lower TaSi2": {"Ta": {"atoms": 2, "mean_bader_charge_e": 0.92}, "Si": {"atoms": 4, "mean_bader_charge_e": -0.48}}, "upper TaSi2": {"Ta": {"atoms": 2, "mean_bader_charge_e": 0.92}, "Si": {"atoms": 4, "mean_bader_charge_e": -0.48}}}, "net_bader_charge_e_per_nm2": {"lower TaSi2": 4.7, "Ru": -9.4, "upper TaSi2": 4.7}}, "notes": ["At both faces the first plane of TaSi2 has slid off its crystal's sites, as in a stacking fault."], "structure": {"about": "The relaxed slab. Its first 6 atoms and its next 6 are perfect crystal, which the lower and the upper lead continue.", "cell_A": [[4.7457, 0.0, 0.0], [-2.3728, 4.1099, 0.0], [0.0, 0.0, 42.0]], "atoms_A": [["Si", 3.084, 1.555, 8.691], ["Si", 0.711, 0.054, 8.691], ["Ta", 0.711, 2.859, 8.691], ["Si", 1.955, 2.207, 6.5], ["Si", -0.532, 3.511, 6.5], ["Ta", 4.271, 0.804, 6.5], ["Ta", -0.069, 1.473, 32.526], ["Si", 2.247, 2.875, 32.526], ["Si", 2.36, 0.07, 32.526], ["Ta", 2.304, 1.473, 34.717], ["Si", 4.62, 0.07, 34.717], ["Si", -0.012, 2.875, 34.717], ["Ru", 1.897, 0.778, 17.195], ["Ru", -0.484, 2.13, 17.506], ["Ru", 1.877, 3.504, 17.505], ["Ru", 3.469, 0.797, 19.561], ["Ru", 1.109, 2.153, 19.571], ["Ru", -1.269, 3.542, 19.576], ["Ru", 1.903, 0.782, 21.634], ["Ru", -0.475, 2.178, 21.642], ["Ru", 1.911, 3.528, 21.654], ["Ru", -1.294, 3.54, 24.031], ["Ru", 3.448, 0.8, 23.699], ["Ru", 1.07, 2.169, 23.71], ["Ta", 1.108, 3.532, 26.007], ["Si", 1.069, 0.868, 25.888], ["Si", 3.537, 2.082, 25.875], ["Ta", 2.302, 1.47, 28.143], ["Si", -0.041, 0.185, 28.138], ["Si", -0.101, 2.754, 28.141], ["Ta", -1.257, 3.528, 30.338], ["Si", 3.471, 0.711, 30.343], ["Si", 1.135, 2.234, 30.343], ["Ta", 3.09, 2.849, 15.216], ["Si", 3.129, 0.031, 15.331], ["Si", 0.674, 1.558, 15.339], ["Ta", 4.268, 0.804, 13.075], ["Si", -0.39, 3.524, 13.079], ["Si", 1.808, 2.192, 13.08], ["Ta", 1.899, 0.803, 10.88], ["Si", -0.55, 2.195, 10.875], ["Si", 1.973, 3.521, 10.875]]}, "run_times": ["r²SCAN relaxation of a bulk crystal, in our DFT code (9 atoms): 10 s on 16 vCPUs (AMD EPYC).", "r²SCAN relaxation of a bulk crystal, in our DFT code (2 atoms): 7 s on 8 vCPUs (AMD EPYC).", "r²SCAN relaxation of the bulk crystals on their common plane lattice, in our DFT code (9 atoms): 28 s on 16 vCPUs (AMD EPYC).", "search for the stack's forms with the learned potentials PET-MAD-XS and PET-MAD, 6 runs (42 atoms): 154 to 249 s each on 16 vCPUs (AMD EPYC, Intel Xeon).", "r²SCAN relaxation of the stack, in our DFT code, 4 runs (42 atoms): 251 to 296 s each on 16 vCPUs (Intel Xeon).", "r²SCAN relaxation of the stack, in our DFT code, 3 runs (42 atoms): 15 to 20 s each on one H100.", "r²SCAN single point, in our DFT code, 5 runs (15 to 42 atoms): 274 to 994 s each on 16 vCPUs (AMD EPYC, Intel Xeon).", "r²SCAN relaxation of one of the parted halves, in our DFT code, 4 runs (15 to 27 atoms): 28 to 124 s each on 16 vCPUs (Intel Xeon).", "PBEsol relaxation of a bulk crystal, in our DFT code (9 atoms): 11 s on 16 vCPUs (AMD EPYC).", "PBEsol single point, in our DFT code, 5 runs (15 to 42 atoms): 58 to 183 s each on 16 vCPUs (AMD EPYC, Intel Xeon).", "RPBE relaxation of a bulk crystal, in our DFT code (9 atoms): 15 s on 16 vCPUs (AMD EPYC).", "RPBE single point, in our DFT code, 5 runs (15 to 42 atoms): 57 to 210 s each on 16 vCPUs (AMD EPYC, Intel Xeon).", "r²SCAN transmission in our DFT code (96 atoms): 43 s on one H100.", "PBEsol transmission in our DFT code (96 atoms): 33 s on one H100.", "LAK transmission in our DFT code (96 atoms): 47 s on one H100.", "PBEsol+SOC transmission in our DFT code (96 atoms): 125 s on one H100."]}